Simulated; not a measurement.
{"formula": "La2Ag4Ga3Al", "space_group": "P-4m2", "property": "relaxed structure and formation energy", "method": {"name": "r²SCAN", "program": "dft", "known_error": "On alloys and other crystals with few anions or none in our tests, it missed measured formation enthalpies by 0.05 eV per atom and volumes by 1.5% on average. Its competing phases and elements may have used any of our builds. Put on one zero, their energies agreed within 0.13 meV per atom in nine of ten, but about one magnetic run in fifty ended in another state."}, "notes": ["A learned potential took the relaxation's first steps, and DFT finished it. No distortion of lower symmetry was looked for, except any that an order of spins or orbitals brings, so the crystal may be unstable against one.", "The hull is built from a list of measured and predicted phases of these elements, in the same method. Most of those were relaxed by a learned potential and then loosely by DFT, which in a few left the potential's cell as it was.", "In our tests the cohesive energies of 22 transition metals missed by 0.4 eV per atom on average, and a compound carries its elements' errors in proportion.", "The states at the Fermi level are averaged over about 0.1 eV.", "A label such as Ag1 counts that element's sites, in the structure's order.", "The formation energy is relative to double hcp La, fcc Ag, α-Ga and fcc Al.", "Our list of phases has no other structure of this formula, so none was compared."], "structure": {"cell": {"a": 4.411, "c": 10.875}, "sites": [["La", "2g", 0, 0.5, 0.249], ["Ag", "1a", 0, 0, 0], ["Ag", "1b", 0.5, 0.5, 0], ["Ag", "2g", 0, 0.5, 0.6302], ["Ga", "1c", 0.5, 0.5, 0.5], ["Ga", "2g", 0, 0.5, 0.8655], ["Al", "1d", 0, 0, 0.5]], "relaxed_in": "r²SCAN", "before_relaxation": {"source": "a calculated one from the Alexandria database", "space_group": "P-4m2", "cell": {"a": 4.464, "c": 10.818}, "sites": [["La", "2g", 0, 0.5, 0.2481], ["Ag", "1a", 0, 0, 0], ["Ag", "1b", 0.5, 0.5, 0], ["Ag", "2g", 0, 0.5, 0.6295], ["Ga", "1c", 0.5, 0.5, 0.5], ["Ga", "2g", 0, 0.5, 0.8656], ["Al", "1d", 0, 0, 0.5]]}}, "values": {"formation_energy_eV_per_atom": -0.416, "energy_above_hull_meV_per_atom": 60, "cohesive_energy_eV_per_atom": 3.56, "band_gap_eV": 0.0, "states_at_fermi_level_per_eV_per_atom": 0.6, "unenhanced_sommerfeld_coefficient_mJ_per_K2_per_mol_of_atoms": 1.41, "density_g_per_cm3": 7.42, "volume_Å3_per_atom": 21.16, "magnetic_order": "none", "dimensions_of_bonding": 3, "is_polar": false, "nearest_neighbours_Å": {"Ag–Ga": 2.56, "Ag–Al": 2.62, "La–Ga": 3.36}, "neighbours": {"La": "6 Ga (4 at 3.36 and 2 at 3.51 Å), 8 Ag (4 at 3.38 and 4 at 3.49 Å) and 2 Al at 3.51 Å", "Ag1 and Ag2": "4 Ga at 2.65 Å, 4 Ag at 3.12 Å and 4 La at 3.49 Å [distorted cuboctahedron]", "Ag3": "3 Ga (1 at 2.56 and 2 at 2.62 Å), 2 Al at 2.62 Å and 4 La at 3.38 Å", "Ga1": "4 Ag at 2.62 Å, 4 Al at 3.12 Å and 4 La at 3.51 Å [distorted cuboctahedron]", "Ga2": "5 Ag (1 at 2.56 and 4 at 2.65 Å) and 4 La at 3.36 Å", "Al": "4 Ag at 2.62 Å, 4 Ga at 3.12 Å and 4 La at 3.51 Å [distorted cuboctahedron]"}, "lowest_mixture_of_other_formulas": [{"formula": "LaGa2", "space_group": "P6/mmm", "share_of_atoms": 0.45, "formation_energy_eV_per_atom": -0.819, "structure_is_from": "the Materials Project"}, {"formula": "LaAg3Al2", "space_group": "Cmmm", "share_of_atoms": 0.3, "formation_energy_eV_per_atom": -0.359, "structure_is_from": "the Materials Project"}, {"formula": "Ag", "share_of_atoms": 0.25}], "energy_above_that_mixture_meV_per_atom": 60}, "notes_on_the_results": {"notes": ["No lower state came from starting with parallel or opposed spins."]}, "run_times": {"relaxation_and_ground_state": ["The learned potential PET-MAD, first guess at the structure, which DFT may not use (10 atoms): 12 s on 4 vCPUs (AMD EPYC).", "r²SCAN single point, 9 runs: from 10 s (10 atoms, 144 k-points, light settings) to 59 s (20 atoms, 72 k-points, spin-polarised, light settings) on 4 vCPUs (AMD EPYC), summing to 4.5 min.", "r²SCAN single point, 2 runs (20 atoms, 72 k-points, spin-polarised, light settings): 22 to 23 s each on 16 vCPUs (AMD EPYC).", "r²SCAN relaxation (10 atoms, 196 k-points, 5 steps): 13 s on 16 vCPUs (AMD EPYC).", "r²SCAN single point with band energies (10 atoms, 200 k-points, bands at 121 k-points): 14 s on 16 vCPUs (AMD EPYC).", "Together these used 38 vCPU-minutes."]}}